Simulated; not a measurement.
{"formula": "Mn2RhSi", "space_group": "I-4m2", "property": "magnetocrystalline anisotropy and orbital moments", "method": {"name": "r²SCAN with spin–orbit coupling, in the projected form, by second variation, summed by tetrahedra, without the spins' canting", "program": "dft", "known_error": "On 20 ferromagnetic metals in our tests, given their measured structures and orders, it had the measured easy direction for 16 and the anisotropy constant within a factor of two for 10, but another order can reverse its sign. r²SCAN has no unique form for spins that can tilt. On 60 random magnets with small cells, in the DFT code but with smearing, older PAW data and coarser k-meshes, the spin–orbit part in its multicollinear form, which we trust less, differed from the projected form's by a median of 21%, and had the other sign for 6."}, "notes": ["These values belong to the calculated collinear order, which may well not be the real one, and another order would have others.", "In the calculated order, spins are opposed in 3/4 of the Mn1–Mn2 pairs at 2.62 Å. An element's sites are numbered as they come in the structure. The real crystal's pattern can be another.", "The anisotropy is for 0 K, and includes the dipolar energy. We haven't tested the orbital moments against measurements.", "The remaining notes are on the crystal's structure and ground state.", "r²SCAN can give a metal moments that are too large, or that the real one lacks, and can choose the wrong order.", "r²SCAN's large moments on Mn made several metals' volumes over 5% too large in our tests."], "caution": "The crystal's structure or ground state is in some doubt; see the notes after the results.", "structure": {"cell": {"a": 3.853, "c": 7.102}, "sites": [["Mn", "2a", 0, 0, 0], ["Mn", "2c", 0, 0.5, 0.25], ["Rh", "2b", 0, 0, 0.5], ["Si", "2d", 0, 0.5, 0.75]], "relaxed_in": "r²SCAN", "starting_structure": "a calculated one from the Alexandria database"}, "values": {"anisotropy_constant_MJ_per_m3": 0.073, "anisotropy_energy_meV_per_magnetic_atom": 0.012, "easy_axis": "[1 0 0.39]", "hard_axis": "[4 0 −3]", "direction_is_clear_of_the_k_point_error": false, "orbital_moments_μB": {"spins along [1 0 0.39]": {"Mn1": 0.019, "Mn2": 0.018, "Rh": 0.006}, "spins along b": {"Mn1": 0.02, "Mn2": 0.021, "Rh": 0.013}}}, "ground_state": {"method": "r²SCAN", "program": "dft", "energy_above_hull_meV_per_atom": 72, "magnetic_order": "antiferromagnetic"}, "notes_on_the_results": {"notes": ["Spin–orbit coupling is added to the collinear state by second variation. In r²SCAN the spin moments within atomic spheres are Mn1 ±3.39, Mn2 ±3.56, Rh ±0.15, Si ±0.04 μB.", "The easiest direction comes out as [1 0 0.39]. Spins along b cost 0.0120 meV per magnetic atom more, and along [4 0 −3], the hardest, 0.2868. The barrier between the first two is K = 0.073 MJ/m³, to within about 0.039 from the k-points and how they are summed. K is too near its error, so which direction is easier isn't settled. The order has less symmetry than the crystal, and this is for the domain whose spins are reversed by the shortest step along a and kept by that along b.", "In meV per magnetic atom, the energy along b less that along [1 0 0.39] is made of −0.0330 from spin–orbit coupling in second variation with smearing, +0.0092 from removing the smearing and +0.0358 from the dipolar fields between the atoms (without a sample's shape). Half the change in each element's spin–orbit energy is Mn +0.0329, Rh −0.0648, Si +0.0002. That splits what two elements cause together equally between them, and would add up to the first part if second order were exact.", "Orbital moments are means over a site's atoms, projected on orthogonalised (Löwdin) atomic orbitals, in second variation, and positive where parallel to the atom's spin.", "The dipolar part is summed over the spin density of the run without spin–orbit coupling. It leaves out each atom's field on itself, taking an atom to be all the points that lie nearest to it. With touching spheres as the atoms, it would be +0.0364 meV per magnetic atom, in place of +0.0358.", "In its projected form, r²SCAN sees the spin density only along the direction that is being tested, so a tilt of the spins away from that direction has no exchange field. Symmetry lets the spins cant when they lie along some of these directions. The projected form leaves out the energy of that canting, which can exceed the whole anisotropy, and reverse its sign.", "The finest k-mesh has 3,600 points. The directions' energies are summed on it by tetrahedra, which have no smearing but converge more slowly with the k-mesh. The density, the spin and orbital moments and the elements' shares have a Gaussian smearing of 0.1 eV. The PAW data and the cutoff, of 528 eV, are the defaults of the DFT code.", "The remaining notes are on the crystal's structure and ground state.", "In its magnetic order, a distortion strains the crystal by up to 2.0% and shifts atoms by up to 0.05 Å, which is averaged out in the structure that is given."]}, "run_times": {"this_property": ["r²SCAN single point (8 atoms, 450 k-points, spin-polarised): 17 s on 4 vCPUs (AMD EPYC).", "NumPy and SciPy, dipolar sum over the spin density: 1 s on 4 vCPUs (AMD EPYC).", "r²SCAN single point with force-theorem magnetic anisotropy, continued from the converged state (8 atoms, 450 k-points, 3,600-point k-mesh for the non-self-consistent bands, spin-polarised): 5.7 min on 4 vCPUs (AMD EPYC).", "Together these used 24 vCPU-minutes."]}}